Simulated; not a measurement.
{"formula": "C14H28Al4B2Br14N4", "space_group": "P-1", "property": "relaxed structure and formation energy", "method": {"name": "r²SCAN+rVV10", "program": "dft", "known_error": "On molecular and organic crystals with hydrogen in our tests, none with a Hubbard U, it put 14 formation energies 0.1 eV per atom below their measured enthalpies, and made volumes 5% too small, on average. Its competing phases and elements may have used any of our builds. Put on one zero, their energies agreed within 0.13 meV per atom in nine of ten, but about one magnetic run in fifty ended in another state."}, "notes": ["The hull is built from a list of measured and predicted phases of these elements, in the same method. Most of those were relaxed by a learned potential and then loosely by DFT, which in a few left the potential's cell as it was.", "The formation energy leaves out zero-point energy, which matters with so much hydrogen.", "The cohesive energy is relative to free atoms, and not to free molecules.", "An organic compound can lie far above the hull and still keep, since its bonds change only over high barriers.", "The groups are judged by their atoms' distances, and leave out bonds to metals.", "A label such as N1 counts that element's sites, in the structure's order.", "Our list of phases has no other structure of this formula, so none was compared.", "In a crystal of molecules, the gap in r²SCAN+rVV10 was typically 35 to 45% narrower than by G₀W₀ in our tests."], "values": {"formation_energy_eV_per_atom": -0.455, "energy_above_hull_meV_per_atom": 139, "cohesive_energy_eV_per_atom": 4.1, "band_gap_eV": 2.91, "gap_is_direct": false, "least_direct_gap_eV": 2.92, "density_g_per_cm3": 2.51, "volume_Å3_per_atom": 15.07, "magnetic_order": "none", "covalent_groups_of_non_metals_per_formula_unit": {"C14H28B2N4": 1}, "dimensions_of_bonding": 0, "is_polar": false, "nearest_neighbours_Å": {"H–C": 1.09, "H–B": 1.18, "N–C": 1.35, "Al–Br": 2.27}, "neighbours": {"N1 and N2": "3 C at 1.35 to 1.46 Å", "H1, H3, H4, H6, H7, H8, H9, H10, H11, H12, H13 and H14": "1 C at 1.09 Å", "H2": "1 B at 1.18 Å", "H5": "2 B at 1.31 and 1.34 Å (83° apart)", "Al1 and Al2": "4 Br at 2.27 to 2.46 Å [AlBr₄ tetrahedron, angles 98 to 117°]", "B": "3 H (1 at 1.18, 1 at 1.31 and 1 at 1.34 Å), 1 C at 1.55 Å and 1 B at 1.75 Å (C–B–B 125°)", "C1 and C7": "3 H at 1.09 Å and 1 C at 1.48 Å", "C2": "2 N at 1.35 Å (106° apart) and 1 B at 1.55 Å", "C3 and C5": "1 N at 1.37 Å and 2 C at 1.38 to 1.48 Å", "C4 and C6": "3 H at 1.09 Å and 1 N at 1.45 to 1.46 Å", "Br1, Br2, Br3, Br4, Br5 and Br7": "1 Al at 2.27 to 2.29 Å", "Br6": "2 Al at 2.43 and 2.46 Å (114° apart)"}, "lowest_mixture_of_other_formulas": [{"formula": "CH4", "space_group": "I-43m", "share_of_atoms": 0.379, "formation_energy_eV_per_atom": -0.258, "structure_is_from": "the Materials Project"}, {"formula": "AlBr3", "space_group": "C2/m", "share_of_atoms": 0.242, "formation_energy_eV_per_atom": -1.246, "structure_is_by_analogy": true}, {"formula": "NH4Br", "space_group": "P-43m", "share_of_atoms": 0.182, "formation_energy_eV_per_atom": -0.6, "structure_is_from": "the Materials Project"}, {"formula": "C", "share_of_atoms": 0.136}, {"formula": "BN", "space_group": "P6_3/mmc", "share_of_atoms": 0.061, "formation_energy_eV_per_atom": -1.409, "structure_is_from": "the Materials Project"}], "energy_above_that_mixture_meV_per_atom": 139}, "structure": {"cell": {"a": 9.431, "b": 9.327, "c": 11.432, "alpha": 97.22, "beta": 92.41, "gamma": 93.23}, "sites": [["N", "2i", 0.0004, 0.3667, 0.2156], ["N", "2i", 0.152, 0.2916, 0.3373], ["H", "2i", 0.06, 0.2977, 0.9719], ["H", "2i", 0.0663, 0.4032, 0.6127], ["H", "2i", 0.0721, 0.8294, 0.9928], ["H", "2i", 0.0816, 0.4361, 0.8131], ["H", "2i", 0.0919, 0.5583, 0.5034], ["H", "2i", 0.1066, 0.1239, 0.9955], ["H", "2i", 0.1208, 0.5822, 0.9279], ["H", "2i", 0.1734, 0.2029, 0.4962], ["H", "2i", 0.2117, 0.5766, 0.7956], ["H", "2i", 0.2549, 0.0166, 0.2682], ["H", "2i", 0.2591, 0.0471, 0.1191], ["H", "2i", 0.2648, 0.3756, 0.4952], ["H", "2i", 0.3313, 0.2204, 0.4178], ["H", "2i", 0.3795, 0.1469, 0.2244], ["Al", "2i", 0.2626, 0.9811, 0.7092], ["Al", "2i", 0.4777, 0.6506, 0.2055], ["B", "2i", 0.0058, 0.4976, 0.5765], ["C", "2i", 0.0387, 0.2104, 0.0253], ["C", "2i", 0.0502, 0.3869, 0.3297], ["C", "2i", 0.0694, 0.2593, 0.1522], ["C", "2i", 0.1103, 0.5516, 0.833], ["C", "2i", 0.1664, 0.212, 0.2296], ["C", "2i", 0.2348, 0.2715, 0.4436], ["C", "2i", 0.2704, 0.0997, 0.2099], ["Br", "2i", 0.0635, 0.1089, 0.7148], ["Br", "2i", 0.2388, 0.6647, 0.1716], ["Br", "2i", 0.2487, 0.8093, 0.5464], ["Br", "2i", 0.3304, 0.8966, 0.8796], ["Br", "2i", 0.3833, 0.3261, 0.9492], ["Br", "2i", 0.4619, 0.1305, 0.6531], ["Br", "2i", 0.4744, 0.532, 0.6862]], "relaxed_in": "r²SCAN+rVV10", "before_relaxation": {"source": "a measured one from the Crystallography Open Database", "space_group": "P-1", "cell": {"a": 9.435, "b": 9.488, "c": 11.581, "alpha": 98.39, "beta": 92.65, "gamma": 93.78}, "sites": [["N", "2i", 0.0022, 0.3661, 0.2211], ["N", "2i", 0.1533, 0.2886, 0.3371], ["H", "2i", 0.0527, 0.2965, 0.9851], ["H", "2i", 0.054, 0.393, 0.606], ["H", "2i", 0.0631, 0.8229, 0.9866], ["H", "2i", 0.0795, 0.4513, 0.8163], ["H", "2i", 0.081, 0.552, 0.51], ["H", "2i", 0.0986, 0.14, 0.9983], ["H", "2i", 0.1237, 0.5867, 0.9137], ["H", "2i", 0.178, 0.2155, 0.4904], ["H", "2i", 0.1989, 0.5694, 0.7918], ["H", "2i", 0.2473, 0.0265, 0.2527], ["H", "2i", 0.2553, 0.0592, 0.1213], ["H", "2i", 0.2689, 0.3629, 0.4859], ["H", "2i", 0.3195, 0.2165, 0.4193], ["H", "2i", 0.3635, 0.1441, 0.2221], ["Al", "2i", 0.2656, 0.9816, 0.7071], ["Al", "2i", 0.4763, 0.6543, 0.2072], ["B", "2i", 0.0009, 0.4943, 0.576], ["C", "2i", 0.0365, 0.2147, 0.0269], ["C", "2i", 0.0523, 0.3839, 0.3319], ["C", "2i", 0.069, 0.2614, 0.1552], ["C", "2i", 0.1095, 0.5534, 0.8295], ["C", "2i", 0.165, 0.2117, 0.2278], ["C", "2i", 0.2367, 0.2693, 0.4417], ["C", "2i", 0.2662, 0.1012, 0.204], ["Br", "2i", 0.0697, 0.1078, 0.7111], ["Br", "2i", 0.239, 0.6622, 0.172], ["Br", "2i", 0.2526, 0.8062, 0.5493], ["Br", "2i", 0.3305, 0.9037, 0.8761], ["Br", "2i", 0.3862, 0.3258, 0.9448], ["Br", "2i", 0.4648, 0.1274, 0.6535], ["Br", "2i", 0.4736, 0.5223, 0.6873]]}}, "measured": ["Measured at 85 K: a = 9.435 Å, b = 9.488 Å, c = 11.581 Å, α = 98.39°, β = 92.65° and γ = 93.78° (Journal of the American Chemical Society, 2013; COD 4120995). The relaxed volume is 2.6% smaller. In the measured cell, the relaxed fractional coordinates put every atom but H within 0.10 Å of its measured place, and every H within 0.23 Å. A measured place of H is often rough, above all where it was found with X-rays, which hardly see H and put it too near the atom that it is bonded to."], "notes_on_the_results": {"notes": ["DFT reaches this structure both by itself and after a learned potential has taken the relaxation's first steps. No distortion of lower symmetry was looked for, except any that an order of spins or orbitals brings, so the crystal may be unstable against one.", "Through its 4 Br, each Al shares a corner with 1 Al (Al–Br–Al 114°). That count leaves out N, B and C.", "The strongest bonds, judged by their lengths, form separate C₁₄H₂₈B₂N₄ and Al₂Br₇ groups, and the shortest contact between those is H–H at 2.37 Å. That joins two of one kind of part, and not parts of different kinds. Between atoms other than H it is C–Br at 3.54 Å.", "The formation energy is relative to N₂ molecules, H₂ molecules, fcc Al, α-rhombohedral B, graphite and solid Br₂.", "The AlBr₃ in the mixture lies 26 meV per atom below a measured form, which is in space group P2_1/c (COD 1557154).", "No moments survive from a start with parallel spins.", "The band gap is indirect, from the zone-boundary point k = (0, 0, 0.5) to the zone-boundary point k = (0.5, 0, −0.5). The least direct gap lies at the zone-boundary point k = (0, 0, 0.5). Here k is in the reciprocal axes of the conventional cell."]}, "run_times": {"relaxation_and_ground_state": ["The learned potential PET-MAD, first guess at the structure, which DFT may not use (66 atoms): 53 s on 4 vCPUs (AMD EPYC).", "r²SCAN+rVV10 single point, 2 runs (66 atoms, 12 k-points, spin-polarised): 20 to 31 s each on 16 vCPUs.", "r²SCAN+rVV10 relaxation, 3 runs (66 atoms): from 31 s (40 k-points, 2 steps) to 44 s (12 k-points, 12 steps) on 16 vCPUs (AMD EPYC), summing to 1.9 min.", "r²SCAN+rVV10 single point with band energies, 2 runs (66 atoms, 12 k-points): 24 s (bands at 29 k-points) and 61 s (bands at 67 k-points) on 16 vCPUs (AMD EPYC).", "Together these used 70 vCPU-minutes."]}}